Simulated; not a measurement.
{"film": "amorphous In–Ga–Zn oxide (In:Ga:Zn = 2:1:1)", "defect": "an oxygen vacancy", "method": "Plane-wave PAW DFT in VASP 6.6.1, with the potentials In_d, Ga_d_GW, Zn, O and H, at 450 eV, in a periodic amorphous cell of about 72 metal atoms, made self-consistent at the one k-point (¼, ¼, ¼). Each run begins with a rough one in PBEsol, which in a charged cell gives a BRMIX warning, as it starts from neutral atoms. Every run is a single point at a structure that r²SCAN relaxed in our DFT code, in a cell that a learned potential had quenched. A defect's structure is a minimum from a search about one site. It needn't be the lowest there, nor its charge the stable one. The cell has one defect for about 100 O, and a uniform background cancels any charge. Its O are matched to the perfect film's by the least movement, which also names any vacant site, and a distance from the defect is from the nearest of that site and its H. r²SCAN and LAK are meta-GGAs, and HSE06 is a screened hybrid. A shift is a core electron's binding energy, as XPS sees it, less its element's mean in the perfect cell. An initial-state shift has no hole, and is that of the depth of r²SCAN's 1s level, for the metals too. A shift with the hole comes from the cost in total energy of taking an electron from one atom's O 1s, In 3d, Ga 2p or Zn 2p shell and out of the cell, while the valence electrons relax, without spin, and the atoms and the other core electrons are held. That cost less the 1s level's depth is set against its mean over eight O, or two atoms of that metal, drawn at random from the perfect cell, and the difference is added to the initial-state shift. A defect's cell is aligned with the perfect one on the levels of the half of the atoms that lie furthest from the defect. The atoms described are any hydroxyl's O, the nearest metal to any H on metal and, where electrons are trapped, the nearby metal or pair of metals whose spheres gain most s electrons in r²SCAN. Beside an H, those must also match the metals that hold the electrons in our DFT code. If that leaves no O or no metal, the most changed one is added, which is that within 4 Å whose 1s level the defect moves most, up or down. In, Ga and Zn count as bonded to O within 2.65, 2.35 and 2.5 Å, and to H within 2.45, 2.2 and 2.25, and H to O within 1.3.", "film's_making": "The film is modelled by 8 cubic, periodic and stoichiometric cells of 171 atoms, with no surface and no hydrogen of their own. A learned potential cooled each from a melt, at 10 K/ps from 1,900 to 700 K, at no pressure. r²SCAN relaxed the cells to zero pressure, though a cube keeps a shear stress of about 1 GPa, and aged them: it put a vacancy (neutral, and +2) or a proton at each O, or a hydride beside each metal atom, relaxed, undid that and relaxed again, and kept any form that was over 0.04 eV lower with no O–O or metal–metal bond. A wider search can still find lower ones. A sputtered or ALD film isn't made so, and its structure may differ.", "known_errors": "An initial-state shift can have the wrong sign beside a defect: in our first 450 or so defects, r²SCAN's hole added 0.4 to 1.0 eV at a hydroxyl, and took 0.3 to 1.0 eV from a metal with trapped electrons, 0.2 ± 0.1 from a hydride's metal and 0.1 ± 0.2 from an O beside a vacancy. Beside a charged defect that was alone, with no free carriers, the shifts would be roughly 0.2 eV higher for each positive charge and lower for each negative one, which can be 100% of them, and that isn't added. The few drawn atoms leave the zero of the shifts with a hole unsure by about 0.04 eV, or 8% of a shift of 0.5 eV. In five defects' cells, a cutoff of 600 eV or four k-points moved r²SCAN's shifts by at most 0.01 eV, or 2% of their mean size. Between gases, such shifts were within about 5% of those of PySCF with all electrons, though each metal had only two or three gases. No larger cell was tried, and no second code has repeated a film.", "lab_check": "Against hydroxyls' measured O 1s shifts in eight crystalline hydroxides and oxyhydroxides, r²SCAN's were 14% (0.16 eV) off on average, mostly too small, which passes our bar of 25%. LAK's and HSE06's were 12% off. In amorphous InGaZnO₄, ZnGa₂O₄ and ZnAl₂O₄, seven separations of O 1s from a metal's line, less the same in that metal's own oxide, were 92% (0.23 eV) off in r²SCAN, which misses that bar, though the sources themselves scatter by 0.1 to 0.3 eV. The shifts of metal–metal bonds in GaSe and InSe had the right sign and were 33% too small, but are too few for a test. No shift at a vacancy or a hydride was checked.", "series": "XPS shifts: oxygen vacancies in amorphous In–Ga–Zn oxide (In:Ga:Zn = 2:1:1)", "cell": {"name": "cell 3, site 146, from a later search", "atoms_with_no_defect": "In36 Ga18 Zn18 O99", "side_Å": 13.0, "film's_density_g/cm³": 6.1}, "charge": "+2", "metals_about_the_vacant_site_in_the_perfect_film": "InGa2Zn", "atoms_within_4_Å_of_the_defect_or_described_below,_by_their_numbers_in_this_cell,_xyz_in_Å": "the vacant site: 0.00 0.00 0.00; O 102: 0.99 1.80 -0.32; Ga 44: 0.56 0.82 -1.85; Ga 46: 0.79 1.49 1.51; O 159: -1.02 1.32 1.79; O 78: 0.74 -1.10 -2.21; In 18: -2.57 0.51 0.60; O 128: 2.17 0.26 1.94; O 108: -2.72 -0.95 -0.91; O 76: -1.11 1.36 -2.48; Ga 36: 0.87 -2.68 -1.15; Zn 56: 1.87 -1.62 1.78; O 120: 2.31 -2.07 -0.11; O 152: -2.27 -1.38 1.80; Zn 67: -2.18 -2.49 0.14; O 144: -0.42 -3.31 -0.02; Zn 70: 3.33 -0.49 -0.46; O 151: 0.48 -2.47 2.75; O 83: 1.76 1.12 -3.20; Zn 62: -2.19 2.83 -1.52", "about_this_form": ["The film doesn't go back once this defect is undone, so its changes include a lasting rearrangement."], "atoms": [{"line": "O 1s of atom 108", "is": "the most changed O within 4 Å", "neighbours_(and_how_many_O_each_metal_has)": "Ga at 1.83 Å (4 O), Zn at 1.94 Å (4 O), In at 2.11 Å (5 O)", "from_the_defect_Å": 3.02, "in_the_perfect_film": "Ga at 1.82 Å (4 O), Zn at 1.91 Å (4 O), In at 2.18 Å (6 O)", "moved_from_there_Å": 0.15, "initial-state_shift_in_r²SCAN_eV": 0.16, "of_which_the_change_from_the_perfect_film_eV": 0.43, "shift_with_the_hole_eV": {"r²SCAN": 0.36, "LAK": 0.34, "HSE06": 0.35}}, {"line": "Zn 2p of atom 70", "is": "the most changed metal within 4 Å", "neighbours": "O at 1.90, 1.92, 2.04 and 2.20 Å; nearest metal Zn at 2.90 Å", "from_the_defect_Å": 3.39, "in_the_perfect_film": "O at 1.94, 1.96, 1.98 and 2.05 Å; nearest metal Zn at 2.78 Å", "moved_from_there_Å": 0.87, "initial-state_shift_in_r²SCAN_eV": 0.47, "of_which_the_change_from_the_perfect_film_eV": 0.4, "shift_with_the_hole_eV": {"r²SCAN": 0.39, "LAK": 0.43, "HSE06": 0.41}}], "other_atoms_within_4_Å": {"columns": "the atom (and its neighbours), its distance from the defect in Å, its initial-state shift in r²SCAN, and the change in that from the perfect film, in eV", "rows": ["O 102 (InGa2, was InGaZn) 2.08 0.38 0.24", "Ga 44 (4 O) 2.10 0.52 0.10", "Ga 46 (4 O, was 5 O) 2.27 0.34 0.18", "O 159 (In2Ga, was In2GaZn) 2.45 0.10 -0.10", "O 78 (Ga3) 2.57 0.70 0.31", "In 18 (5 O, was 6 O) 2.69 0.28 0.09", "O 128 (InGaZn, was InGaZn2) 2.92 0.35 0.05", "O 76 (GaZn3) 3.04 0.63 0.13", "Ga 36 (4 O) 3.04 0.04 0.10", "Zn 56 (4 O, was 5 O) 3.05 -0.07 -0.09", "O 120 (InGaZn2) 3.10 0.24 0.33", "O 152 (In3Zn) 3.20 -0.21 0.04", "Zn 67 (4 O) 3.31 -0.40 0.06", "O 144 (GaZn2, was GaZn3) 3.34 -0.19 -0.07", "O 151 (InGaZn) 3.73 -0.26 -0.10", "O 83 (In2Ga, was In2Ga2) 3.82 -0.07 0.03", "Zn 62 (4 O) 3.89 -0.12 0.05"]}, "initial-state_shifts_in_r²SCAN_of_the_cell's_98_O": {"mean_change_from_the_perfect_film_of_the_11_within_4_Å_eV": 0.12, "greatest_eV": {"here": 0.81, "at_the_same_sites_in_the_perfect_film": 0.96}, "number_over_+0.8_eV": {"here": 1, "at_the_same_sites_in_the_perfect_film": 1}}, "rough_addition_to_the_shifts_beside_the_defect_if_it_were_alone,_with_no_background_or_free_carriers,_as_a_point_charge_in_the_film's_calculated_static_permittivity_eV": 0.37, "mean_seconds_for_one_hole_on_16_vCPUs,_with_the_last_two_starting_from_r²SCAN's_orbitals": {"the start in PBEsol": 360, "r²SCAN": 554, "LAK": 744, "HSE06": 3220}, "run_times": ["r²SCAN ground state, with core levels and field gradients, in VASP, 2 runs (170 to 171 atoms): 623 to 788 s each on 16 vCPUs (Intel Xeon).", "single points with a core hole in r²SCAN, then LAK, then HSE06, in VASP, 2 runs (170 atoms): 4,598 to 5,158 s each on 16 vCPUs (AMD EPYC, Intel Xeon).", "LAK ground state, with core levels and field gradients, in VASP (170 atoms): 1,068 s on 16 vCPUs (AMD EPYC).", "HSE06 ground state, with core levels and field gradients, in VASP (170 atoms): 3,693 s on 16 vCPUs (AMD EPYC)."]}